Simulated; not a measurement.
{"formula": "TbB3O6", "space_group": "Pbcn", "property": "orbital make-up of the electronic states", "method": {"name": "r²SCAN, with Löwdin's projections of the states", "program": "our DFT code", "known_error": "In our tests on 61 crystals, our DFT code and VASP agreed within 0.05 eV on a centre and 1 point on a share nine times in ten, but another choice of orbitals often changes a share by 10 to 60% of itself, and typically moves a centre by 0.1 eV, or by 0.3 for an early metal's d and 0.7 for a metal's p."}, "notes": ["Our DFT code projects the states on free atoms' orbitals, made orthogonal by Löwdin's method, and our own script averages over energy, so counts and shares are approximate.", "A shell's centre is the mean energy of the middle 80% of its filled states, over all its element's atoms, and its marks are the means around their 10% and 90% points. Its count includes its share of the bonds, so a formally empty shell has one too.", "What a shell has below the lowest energy that is counted, as in the 2s bands of N, O and F, is left out, so its count can be short.", "Energies are from the valence-band top, and states are counted down to −12 eV. A shell may have gaps between its marks, so its centre is a mean and needn't be a level. Weight in a distant band can pull a mark far out, and the centre too.", "The shares of the highest filled and the lowest empty state are means over any states that are degenerate with them. Those within 0.3 eV can differ, since a flatter band nearby can outweigh that state.", "The rest of the states lies in shells that aren't named, such as most elements' outer s, or in no orbital, as between the atoms. At the lowest empty state it is so large that the named shells are a poor description. Most metals' empty p shells aren't projected on, so their neighbours' counts and shares take in part of that weight.", "The d shell of Tb is wide enough to take in part of the neighbours' states, so its weight in the filled states can be too high.", "The remaining notes are on the crystal's structure and ground state.", "A real form can lie above another if it is made at high pressure or temperature. DFT can also misrank two forms, as r²SCAN puts rutile above anatase, and hcp Co above bcc.", "Tb is calculated as trivalent, with its 4f electrons held in the core, so their moment and levels are left out. Its PAW file is pslibrary's, regenerated with an added f projector that was set by agreement with VASP.", "Tb's filled 4f level can really lie above the anions' bands, and narrow the gap greatly.", "The gap in r²SCAN is usually too narrow, unless a real 4f level lies inside it."], "caution": "The crystal's structure or ground state is in some doubt; see the notes after the results.", "structure": {"cell": {"a": 8.268, "b": 6.089, "c": 7.761}, "sites": [["Tb", "4c", 0, 0.0091, 0.25], ["B", "4c", 0, 0.5118, 0.25], ["B", "8d", 0.1841, 0.3829, 0.5061], ["O", "8d", 0.0811, 0.3586, 0.3663], ["O", "8d", 0.1162, 0.3398, 0.6679], ["O", "8d", 0.1607, 0.0605, 0.9933]], "relaxed_in": "r²SCAN", "starting_structure": "a calculated one from the Materials Project"}, "values": {"filled_shells": {"Tb 5d": {"electrons_per_atom": 1.1, "centre_eV": -3.14, "lower_mark_eV": -5.9, "upper_mark_eV": -1.0}, "B 2p": {"electrons_per_atom": 1.1, "centre_eV": -5.34, "lower_mark_eV": -8.2, "upper_mark_eV": -2.4}, "O 2p": {"electrons_per_atom": 4.9, "centre_eV": -3.09, "lower_mark_eV": -7.2, "upper_mark_eV": -0.7}}, "shares_within_0.3_eV_of_the_valence_band_top_percent": {"O 2p": 97, "Tb 5d": 1, "B 2p": 1, "the rest": 1}, "shares_within_0.3_eV_of_the_conduction_band_bottom_percent": {"Tb 5d": 76, "O 2p": 5, "B 2p": 2, "the rest": 18}, "shares_of_the_highest_filled_state_percent": {"O 2p": 98, "B 2p": 1, "the rest": 1}, "shares_of_the_lowest_empty_state_percent": {"Tb 5d": 51, "O 2p": 4, "B 2p": 2, "the rest": 43}}, "ground_state": {"method": "r²SCAN", "program": "our DFT code", "energy_above_hull_meV_per_atom": 26, "magnetic_order_without_4f_moments": "none"}, "notes_on_the_results": {"notes": ["The remaining notes are on the crystal's structure and ground state.", "The crystal lies 26 meV per atom above another structure of this formula, one from the Materials Project in space group Pnma."]}, "run_times": {"this_property": ["Our DFT code, r²SCAN single point with density of states (40 atoms, 48 k-points, 441-point k-mesh for the density of states): 37 s on 16 vCPUs (AMD EPYC)."]}}